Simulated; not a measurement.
{"formula": "CuTi2O5", "space_group": "C2/c", "property": "electric field gradients and quadrupole couplings", "method": {"name": "r²SCAN+U (U = 3 eV on Cu and 1.4 eV on Ti)", "program": "dft", "known_error": "In our tests on 74 crystals, none a known magnet or with a U, 83 quadrupole couplings lay typically 10% from the measured ones, but small ones can be far off, and in four salts with nearly degenerate d orbitals Fe's Mössbauer splittings were mostly 1.6 to 3 times too large."}, "notes": ["The gradients are for atoms at rest. Vzz is the tensor's principal value of largest size. A coupling is the size of eQVzz/h, for the isotope's tabulated quadrupole moment Q (Stone, IAEA, INDC(NDS)-0833, 2021). A site's number counts its element's sites in the structure's order.", "The gradients are those of the magnetic state, whose order, uneven filling of the orbitals or slight distortion can give a site a gradient or an asymmetry that the structure's symmetry forbids. Where it makes a site's atoms differ, the largest is given. An NQR line leaves out the hyperfine field of that order, which would split it.", "The remaining notes are on the crystal's structure and ground state.", "In our tests on ten oxides and oxychlorides of divalent Cu, the gap in r²SCAN with a U missed measured ones by 0.4 eV on average, and was from 1.0 too narrow to 0.4 too wide.", "r²SCAN+U can choose the wrong magnetic order, or give one to a crystal that really has none."], "caution": "Some of these results are doubtful; see the notes after them.", "values": {"sites": {"Cu": {"Vzz_1e21_V_per_m2": -20.5, "asymmetry": 0.5, "Vzz_axis": "at 89° to its shortest bond (to O)", "isotope": "63Cu", "quadrupole_coupling_size_MHz": 109, "highest_NQR_line_MHz": 56.9}, "Ti": {"Vzz_1e21_V_per_m2": 2.31, "asymmetry": 0.14, "isotope": "49Ti", "quadrupole_coupling_size_MHz": 13.8, "highest_NQR_line_MHz": 2.95}, "O1": {"Vzz_1e21_V_per_m2": -4.74, "asymmetry": 0.58, "isotope": "17O", "quadrupole_coupling_size_MHz": 2.94, "highest_NQR_line_MHz": 0.833}, "O2": {"Vzz_1e21_V_per_m2": -3.66, "asymmetry": 0.84, "isotope": "17O", "quadrupole_coupling_size_MHz": 2.27, "highest_NQR_line_MHz": 0.615}, "O3": {"Vzz_1e21_V_per_m2": -2.25, "asymmetry": 0.64, "isotope": "17O", "quadrupole_coupling_size_MHz": 1.39, "highest_NQR_line_MHz": 0.391}}}, "structure": {"cell": {"a": 10.345, "b": 5.025, "c": 6.914, "beta": 109.07}, "sites": [["Cu", "4a", 0, 0, 0], ["Ti", "8f", 0.1347, 0.4811, 0.2233], ["O", "4e", 0, 0.1966, 0.25], ["O", "8f", 0.0812, 0.3503, 0.9425], ["O", "8f", 0.2058, 0.1915, 0.6676]], "relaxed_in": "r²SCAN+U (U = 3 eV on Cu and 1.4 eV on Ti)", "starting_structure": "a calculated one from the Open Quantum Materials Database"}, "ground_state": {"method": "r²SCAN+U", "program": "dft", "energy_above_hull_meV_per_atom": 57, "magnetic_order": "antiferromagnetic"}, "notes_on_the_results": {"notes": ["By Löwdin's projections, Cu's d orbitals hold 9.25 electrons, and dxy + dx²−y² − (dxz + dyz)/2 − dz² is −0.64, with z along the axis of Vzz. These counts move charge from anions to cations, so they compare only between sites with like neighbours, and to about 0.03 electron. A positive imbalance makes Vzz more positive, but uneven p orbitals, which aren't counted, often outweigh it.", "Where the asymmetry is near 1, Vzz's sign and axis say little.", "The remaining notes are on the crystal's structure and ground state.", "The electrons with a U may settle in several states, and this is the lowest that a search found in this cell."]}, "run_times": {"this_property": ["r²SCAN+U single point with electric field gradients (16 atoms, 240 k-points, spin-polarised): 36 s on 16 vCPUs (AMD EPYC).", "r²SCAN+U single point (16 atoms, 240 k-points, spin-polarised): 44 s on 16 vCPUs (AMD EPYC).", "Together these used 21 vCPU-minutes."]}}